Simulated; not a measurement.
{"formula": "C10H10Cl2", "space_group": "P2_1", "property": "refractive index and optical absorption", "method": {"name": "r²SCAN+rVV10 by independent particles, moved to HSE06's gap, without excitons, local fields, phonons or spin–orbit coupling", "program": "dft", "known_error": "In our tests on three crystals of molecules or rare-gas atoms the refractive index was 6 to 9% too high, partly because their relaxed cells are denser than the measured ones."}, "notes": ["The onsets rest on HSE06's gap, which is too narrow in such crystals, and leave out excitons, which lower a real edge and so take back much of that error, or reverse it. In our two tests, that gap lay 0.3 and 0.4 eV above the measured edge of absorption.", "Coordinates of k are in the reciprocal axes of the conventional cell.", "The remaining notes are on the crystal's structure and ground state.", "In a crystal of molecules, the gap in r²SCAN+rVV10 was typically 35 to 45% narrower than by G₀W₀ in our tests."], "structure": {"cell": {"a": 7.267, "b": 7.596, "c": 8.024, "beta": 101.48}, "sites": [["C", "2a", 0.0016, 0, 0.0685], ["C", "2a", 0.0402, 0.5593, 0.762], ["C", "2a", 0.1311, 0.0461, 0.3795], ["C", "2a", 0.1804, 0.076, 0.0323], ["C", "2a", 0.212, 0.0755, 0.8662], ["C", "2a", 0.2956, 0.1517, 0.342], ["C", "2a", 0.3207, 0.1431, 0.1619], ["C", "2a", 0.3776, 0.1403, 0.8291], ["C", "2a", 0.4878, 0.2069, 0.124], ["C", "2a", 0.4832, 0.7064, 0.0413], ["H", "2a", 0.0123, 0.8561, 0.0688], ["H", "2a", 0.0819, 0.6983, 0.7682], ["H", "2a", 0.1162, 0.5314, 0.0349], ["H", "2a", 0.0999, 0.0838, 0.5016], ["H", "2a", 0.1025, 0.0238, 0.766], ["H", "2a", 0.156, 0.4839, 0.7297], ["H", "2a", 0.3546, 0.7585, 0.0704], ["H", "2a", 0.4002, 0.1394, 0.6997], ["H", "2a", 0.4254, 0.1191, 0.4303], ["H", "2a", 0.4064, 0.76, 0.7737], ["Cl", "2a", 0.21, 0.8175, 0.4077], ["Cl", "2a", 0.2528, 0.3831, 0.3971]], "relaxed_in": "r²SCAN+rVV10", "starting_structure": "a measured one from the Crystallography Open Database"}, "values": {"refractive_index_at_long_wavelengths": 1.78, "electronic_permittivity": 3.17, "refractive_index_at_589_nm": 1.82, "refractive_index_at_589_nm_by_polarisation": {"along b": 1.78, "at 25° from a": 1.8, "at 13° from c": 1.87}, "birefringence_at_long_wavelengths": 0.075, "birefringence_at_589_nm": 0.093, "abbe_number": 28, "onset_of_direct_absorption_at_1_per_μm_eV": 4.83, "onset_above_band_gap_eV": 0.17, "onset_of_direct_absorption_at_10_per_μm_eV": 4.87, "direct_absorption_at_589_nm_per_μm": 0, "efficiency_of_an_ideal_solar_cell_0.5_μm_thick_by_direct_absorption_percent": 0.0}, "ground_state": {"method": "r²SCAN+rVV10", "program": "dft", "energy_above_hull_meV_per_atom": 111, "magnetic_order": "none"}, "notes_on_the_results": {"notes": ["Every transition is moved up by 0.82 eV, which makes the least direct gap 4.83 eV, as in HSE06. The band gap in HSE06 is 4.66 eV, and without phonons nothing is absorbed between the two.", "The transition across r²SCAN+rVV10's least direct gap, at a point near k = (0.03, 0.41, 0.44), is weak: its Kane energy 2|p|²/m is 0.45 eV, as a mean over polarisations. The first transition at that point whose mean Kane energy is 1 eV or more lies 0.91 eV higher. But absorption is strong just above that gap, so the transition across the least direct gap doesn't describe the edge.", "The polarisations' onsets lie close together: their spread, from where one reaches 1 per μm to where all do, is 0.02 eV.", "Up to 12 eV, the mean ε₂, smoothed by 0.1 eV, has peaks of 3.2 at 5.2 eV, 4.3 at 6.0 eV, 1.5 at 7.9 eV and 2.2 at 9.1 eV."]}, "run_times": {"this_property": ["HSE06 single point with band energies (44 atoms, 12 k-points, bands at 8 k-points): 37 s on 16 vCPUs (AMD EPYC).", "r²SCAN+rVV10 single point with independent-particle optics (44 atoms, 40 k-points, 170 bands, k·p interpolation between the k-points): 38 s on 16 vCPUs (AMD EPYC).", "r²SCAN+rVV10 single point with independent-particle optics (44 atoms, 40 k-points, 1 k-point for the optics, 67 empty bands): 26 s on 16 vCPUs (AMD EPYC).", "Together these used 27 vCPU-minutes."]}}